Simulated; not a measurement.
{"formula": "SrCaZnIn", "space_group": "F-43m", "property": "plasma frequency and Fermi velocity", "method": {"name": "r²SCAN", "program": "The DFT code and BoltzTraP2 26.3.1", "known_error": "In our tests on 28 metals, its plasma frequencies missed the measured ones by 13% in the median and were mostly too high, most of all in the magnets Fe and FeSn, at 1.7 and 2.6 times the measured."}, "notes": ["BoltzTraP2 interpolated the bands from 165 irreducible k-points. The sums over the Fermi surface are at 300 K, without spin–orbit coupling. The plasma frequency is Drude's, unscreened. All electrons are taken to have one mean free path λ, which isn't calculated. Correlations that make electrons heavier are left out."], "values": {"plasma_frequency_eV": 5.02, "rms_fermi_velocity_1e5_m_per_s": 7.28, "resistivity_times_mean_free_path_1e-16_ohm_m2": 14.8}, "structure": {"cell": {"a": 7.751}, "sites": [["Sr", "4a", 0, 0, 0], ["Ca", "4b", 0.5, 0.5, 0.5], ["Zn", "4c", 0.25, 0.25, 0.25], ["In", "4d", 0.75, 0.75, 0.75]], "relaxed_in": "r²SCAN", "starting_structure": "a calculated one from the Alexandria database"}, "ground_state": {"method": "r²SCAN", "program": "dft", "energy_above_hull_meV_per_atom": 57, "magnetic_order": "none"}, "notes_on_the_results": {"notes": ["On their own k-mesh, these sums have 0.53 states per eV and atom at the Fermi level."]}, "run_times": {"this_property": ["r²SCAN single point with band energies, 5 runs (4 atoms, 7×7×7 k-mesh): from 9 s (bands at 35 k-points) to 18 s (bands at 320 k-points) on 4 vCPUs (AMD EPYC), summing to 66 s.", "BoltzTraP2, band interpolation and Boltzmann transport, 3 runs (4 atoms, 3 bands): from 7 s (35 irreducible k-points) to 7 s (165 irreducible k-points) on 4 vCPUs (AMD EPYC), summing to 21 s.", "Together these used 5.8 vCPU-minutes."]}}